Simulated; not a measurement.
{"formula": "BaMg6Au4", "space_group": "P-6m2", "property": "orbital make-up of the electronic states", "method": {"name": "r²SCAN, with Löwdin's projections of the states", "program": "our DFT code", "known_error": "In our tests on 61 crystals, our DFT code and VASP agreed within 0.05 eV on a centre and 1 point on a share nine times in ten, but another choice of orbitals often changes a share by 10 to 60% of itself, and typically moves a centre by 0.1 eV, or by 0.3 for an early metal's d and 0.7 for a metal's p."}, "notes": ["Our DFT code projects the states on free atoms' orbitals, made orthogonal by Löwdin's method, and our own script averages over energy, so counts and shares are approximate.", "A shell's centre is the mean energy of the middle 80% of its filled states, over all its element's atoms, and its marks are the means around their 10% and 90% points. Its count includes its share of the bonds, so a formally empty shell has one too.", "Energies are from the Fermi level, and states are counted down to −12 eV, or −17 for Ba 5p. A shell may have gaps between its marks, so its centre is a mean and needn't be a level. Weight in a distant band can pull a mark far out, and the centre too.", "Densities of states are of both spins, and are converged to about 5%, except beside narrow peaks and in dips. Those at the Fermi level are averaged over about 0.1 eV, so beside a steep edge they take in its tail.", "The empty d shell of Ba is projected on for the shares, and not for the counts.", "The d shell of Ba is wide enough to take in part of the neighbours' states, so its weight at the Fermi level can be too high.", "These states are calculated without spin–orbit coupling, which would split Au 5d and Ba 5p."], "caution": "Some of these results are doubtful; see the notes after them.", "structure": {"cell": {"a": 7.936, "c": 4.366}, "sites": [["Ba", "1a", 0, 0, 0], ["Mg", "3j", 0.5337, 0.4663, 0], ["Mg", "3k", 0.2048, 0.7952, 0.5], ["Au", "1c", "1/3", "2/3", 0], ["Au", "3k", 0.7986, 0.2014, 0.5]], "relaxed_in": "r²SCAN", "starting_structure": "a calculated one from the Alexandria database"}, "values": {"filled_shells": {"Ba 5p": {"electrons_per_atom": 6.0, "centre_eV": -13.78, "lower_mark_eV": -13.9, "upper_mark_eV": -13.7}, "Au 5d": {"electrons_per_atom": 9.8, "centre_eV": -4.99, "lower_mark_eV": -5.7, "upper_mark_eV": -4.2}}, "states_at_the_fermi_level_per_eV_per_atom": 0.49, "mean_states_per_eV_per_atom_in_ranges_from_the_fermi_level": {"−1.5 to 0 eV": 0.33, "−0.3 to 0 eV": 0.44, "0 to 0.3 eV": 0.51, "0 to 1.5 eV": 0.37}, "shares_at_the_fermi_level_percent": {"Ba 5d": 22, "Au 5d": 4, "the rest": 74}, "states_at_the_fermi_level_per_eV_per_atom_of_its_element": {"Ba 5d": 1.19, "Au 5d": 0.05}}, "ground_state": {"method": "r²SCAN", "program": "our DFT code", "energy_above_hull_meV_per_atom": 3, "magnetic_order": "none"}, "notes_on_the_results": {"notes": ["Within 1.5 eV of the Fermi level the density of states, per eV and atom and averaged over about 0.1 eV, is highest (0.54) at +0.05 eV. It stays above half of that from −1.13 to +1.18 eV. Within 1.5 eV of the Fermi level it is lowest (0.23) at −1.20 eV.", "The rest of the states lies in shells that aren't named, such as most elements' outer s, or in no orbital, as between the atoms. At the Fermi level it is so large that the named shells are a poor description. Most metals' empty p shells aren't projected on, so their neighbours' counts and shares take in part of that weight."]}, "run_times": {"this_property": ["Our DFT code, r²SCAN single point with density of states, 2 runs (11 atoms, 200 k-points, 1,500-point k-mesh for the density of states): 30 to 35 s each on 16 vCPUs (AMD EPYC).", "Of these, the runs added for the analysis of the shells (methods run: r²SCAN) used 9.3 vCPU-minutes.", "Of these, the runs added for the analysis of the Fermi level (methods run: r²SCAN) used 8.0 vCPU-minutes.", "A calculation may also rest on runs that weren't added for it."]}}